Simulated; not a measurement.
{"formula": "SiC", "space_group": "R3m", "property": "point defect", "of": {"defect": "Ni on Si's site", "site": ["Si", "3a", 0, 0, 0]}, "method": {"name": "HSE06 supercell at one k-point, with the atoms held where r²SCAN left them after a search in PBEsol, and corrected for its size", "program": "VASP 6.6.1, with our DFT code for the band gap and the permittivities, and pydefect 0.10.1 for the correction", "known_error": "Twelve levels of V to Ni in five semiconductors, none an oxide or halide, lay 0.2 eV too near the valence band on average and up to 0.75."}, "notes": ["Where Ni has a partly filled d or f shell, its levels are less sure, since its structures and spins are r²SCAN's, and a hybrid too can misplace such a shell.", "Only the nearest neighbours are listed, so longer bonds may be left out.", "The remaining notes are on the crystal's structure and ground state.", "The gap in r²SCAN is typically 20 to 30% too narrow, by our tests."], "caution": "Some of these results are doubtful; see the notes after them.", "structure": {"cell": {"a": 3.078, "c": 37.775}, "sites": [["Si", "3a", 0, 0, 0], ["Si", "3a", 0, 0, 0.1334], ["Si", "3a", 0, 0, 0.2668], ["Si", "3a", 0, 0, 0.5334], ["Si", "3a", 0, 0, 0.7334], ["C", "3a", 0, 0, 0.05], ["C", "3a", 0, 0, 0.1833], ["C", "3a", 0, 0, 0.3167], ["C", "3a", 0, 0, 0.5835], ["C", "3a", 0, 0, 0.7835]], "relaxed_in": "r²SCAN", "starting_structure": "a calculated one from the Materials Project"}, "values": {"host_band_gap_eV": 2.85, "stable_charges": [1, 0, -1, -2], "transition_levels": [{"charges": "+1/0", "above_valence_band_eV": 0.42, "below_conduction_band_eV": 2.43}, {"charges": "0/-1", "above_valence_band_eV": 0.96, "below_conduction_band_eV": 1.89}, {"charges": "-1/-2", "above_valence_band_eV": 2.36, "below_conduction_band_eV": 0.5}]}, "ground_state": {"method": "r²SCAN", "program": "our DFT code", "energy_above_hull_meV_per_atom": 0, "magnetic_order": "none"}, "notes_on_the_results": {"notes": ["Charges from +2 to −4 were calculated, in a supercell of 120 atoms whose images lie 10.7 Å apart. There, at one mean-value k-point, away from Γ, VASP relaxed 33 defect structures with PBEsol, and then, with r²SCAN, the best at each charge that the defect held. A relaxation stops, often at its first step in the second functional, once it is predicted to gain under 4 meV more in the first or 8 meV in the second, and that gain is counted. One that runs out of steps may have up to 50 meV left. The size correction (after Kumagai and Oba) uses a static permittivity of 9.8 to 10.3 by axis. Of three sites it is on the one that is lowest at a charge of −2, by 0.07 and 0.24 eV in PBEsol. Its other charges were started only there, and on another site its levels may differ. Of the five sites that Si has, only three were calculated.", "VASP then ran HSE06 on five of the defect's structures and on the perfect cell, with the atoms held. Those are the states that were stable in r²SCAN or might become so, and the hybrid hasn't tested any other charge. The valence-band top is the perfect cell's highest level, moved by r²SCAN's step from its k-point to the true top, and the gap of 2.9 eV is HSE06's by our DFT code.", "As the Fermi level rises through the gap, the defect's charge goes from +1 to 0, then −1, then −2. (+1/0) lies 0.42 eV above the valence-band top and 2.43 eV below the conduction-band bottom. (0/−1) lies 0.96 eV above the valence-band top and 1.89 eV below the conduction-band bottom. (−1/−2) lies 2.36 eV above the valence-band top and 0.50 eV below the conduction-band bottom.", "Counting from the valence-band top, the study from r²SCAN's energies, in the same gap, has (+2/+1) at 0.32 eV; (+1/0) at 0.81 eV; (0/−1) at 1.35 eV; (−1/−2) at 2.66 eV.", "At a charge of −2, with two unpaired electrons and 88% of the atoms' spin on one Ni, it has 4 C at 2.00 Å, where Si had 4 C at 1.89 Å. At a charge of −1, with three unpaired electrons and 72% of the atoms' spin on one Ni, it has 4 C at 1.97 Å, where Si had 4 C at 1.89 Å. At a charge of 0, with two unpaired electrons and 74% of the atoms' spin on one Ni, it has 4 C at 1.95 Å, where Si had 4 C at 1.89 Å. At a charge of +1, with one unpaired electron and 75% of the atoms' spin on one Ni, it has 4 C at 1.92 Å, where Si had 4 C at 1.89 Å.", "HSE06 often makes so wide a gap too narrow, by a few tenths of an eV or, in the widest, by over 2 eV, so levels may lie further from one edge or both than is given, and one just inside the true gap may be missed.", "The remaining notes are on the crystal's structure and ground state.", "Another structure of this formula is level with the crystal within the error of its estimate. The estimate rests on a stored DFT result in VASP's r²SCAN, shifted by a fit to the scale of our DFT code's r²SCAN. Only the shift depends on a structure that a learned potential relaxed."]}, "run_times": {"this_property": ["Our DFT code, r²SCAN single point (10 atoms, 121 k-points): 5 s on 4 vCPUs (AMD EPYC).", "Our DFT code, HSE06 single point with band energies (10 atoms, 121 k-points, bands at 2 k-points): 2.6 min on 16 vCPUs (AMD EPYC).", "Our DFT code, r²SCAN single point with band energies (10 atoms, 200 k-points, bands at 4 k-points): 7 s on 4 vCPUs (AMD EPYC).", "Our DFT code, r²SCAN DFPT Γ-point phonons, permittivity and Born charges with their ground state (10 atoms, 121 k-points, 256-point k-mesh for the density and further k-points of its own for the field's response): 18 s on 16 vCPUs (AMD EPYC).", "pydefect, finite-size charge corrections, 38 runs: 2 to 3 s each on 4 vCPUs, summing to 88 s.", "Its runs, timed or not, include those on the perfect crystal, and the semilocal search for the defect's structures."]}}